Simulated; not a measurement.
{"formula": "CrSb2", "space_group": "Pnnm", "property": "sound speeds, the Debye temperature, and rough estimates of the thermal conductivity", "method": {"name": "Christoffel's equation for sound, starting from the crystal as relaxed in r²SCAN+D4", "program": "dft", "run_in": "r²SCAN+D4", "by_quantity": ["Debye temperature, longitudinal speed of sound, transverse speed of sound: r²SCAN+D4, from the elastic constants"], "in_general": "The elastic constants, from strained cells in the ground state's own method, give the speeds and the Debye temperature. Cahill's model gives the conductivity of a glass, and Slack's formula a rough one for the crystal, with no scattering calculated and the anharmonicity guessed from Poisson's ratio. In our test on 51 measured crystals, with r²SCAN's elastic constants, Slack's was typically off by a factor of 2.6, either way. The ground state's own program gives the stresses. Our own scripts fit the elastic constants to them, and apply the published formulas."}, "structure": {"cell": {"a": 6.053, "b": 6.914, "c": 3.302}, "sites": [["Cr", "2a", 0, 0, 0], ["Sb", "4g", 0.1771, 0.3645, 0]], "relaxed_in": "r²SCAN+D4", "starting_structure": "a measured one from the Crystallography Open Database"}, "values": {"longitudinal_sound_speed_of_a_polycrystal_in_km/s": 4.35, "shear_sound_speed_of_a_polycrystal_in_km/s": 2.6, "Debye_mean_of_the_sound_speeds_in_km/s": 2.85, "highest_sound_speed_in_any_direction_in_km/s": 4.72, "lowest_sound_speed_in_any_direction_in_km/s": 2.08, "acoustic_impedance_of_a_polycrystal_in_MRayl": 30.9, "Debye_temperature_from_the_elastic_constants_in_K": 299, "least_lattice_thermal_conductivity_at_300_K_by_Cahill's_model_in_W/(m_K)": 0.62, "lattice_thermal_conductivity_at_300_K_by_Slack's_formula_in_W/(m_K)": null}, "notes_on_the_results": {"notes": ["Sound, from the elastic constants by the DFT code's r²SCAN+D4: in a polycrystal 4.35 km/s lengthwise and 2.60 in shear, from a bulk modulus of 70.6 GPa, a shear modulus of 48.0 GPa and a density of 7.10 g/cm³. Its acoustic impedance is 30.9 MRayl.", "The three waves' speeds in km/s are 4.32, 3.05 and 2.79 along a; 4.63, 3.05 and 2.08 along b; 4.15, 2.79 and 2.08 along c. Over all directions they range from 2.08 to 4.72.", "Debye temperature: 299 K, from a mean speed of 2.85 km/s, which is over the single crystal's directions and weights the slowest waves most.", "Cahill's model gives 0.62 W/(m K) at 300 K for the conductivity that its lattice would have as a glass, which is roughly the least that it could have.", "In r²SCAN+D4 it is a metal, whose electrons carry and scatter heat, so Slack's estimate is left out.", "A scan of these strained cells with the program dftd4 found no sharp step in D4."]}, "run_times": {"this_calculation": ["r²SCAN+D4 relaxation in a fixed cell for the elastic constants, 9 runs (12 atoms, 504 k-points, spin-polarised): from 2.0 min to 5.1 min (both of those: 4 steps) on 16 vCPUs, summing to 29 min.", "dftd4, D4 dispersion coefficients under strain (12 atoms): 1 s on 4 vCPUs (Intel Xeon).", "Together these used 7.7 vCPU-hours."]}}